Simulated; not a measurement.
{"property": "local vibrational modes of a defect", "host": "bulk hexagonal BN", "formula": "BN", "defect": "C on a site of B paired with Mg on a site of B", "symbol": "C_B–Mg_B", "charge": "0", "space_group_of_the_host": "P6_3/mmc", "series": ["Local modes of C on a site of B paired with another defect, in bulk hexagonal BN", "Local modes of C_B–Mg_B in bulk hexagonal BN, by charge", "Local modes of C_B–Mg_B(0) across hosts"], "method": "Every value is calculated by DFT, and not measured, in the plane-wave PAW program VASP 6.6.1, and is in the meta-GGA r²SCAN unless it's under another method's name. The cell has 96 sites, on the measured lattice (Wyckoff, Crystal Structures, volume 1, 1963), with one mean-value k-point, a cutoff of 500 eV and the PAW files B_GW, C_GW_new, Mg and N_GW_new. Each run began with a rough one in PBEsol. The form and spin that it starts from were the lowest at this charge in HSE06, in a search of many sites, shapes and spins in our DFT code, on an earlier build, in which this charge is stable for some Fermi levels. That leaves out states whose carrier spreads into the host's bands. Such a search misses a lower form in about 4% of cases. r²SCAN relaxed that start, and moved the light atom (C#1) by ±0.02 Å along three axes. The other force constants began as the perfect supercell's in r²SCAN, with guessed springs for new bonds. Those that a local mode needs were then calculated, by further moves along it, until at least 95% of it lay along calculated moves. That analysis is by our own code. To compare methods, the screened hybrid HSE06 and the GGAs PBEsol and RPBE were each set to relax the defect in that cell, and to move it there along the highest of those modes, up to three (only the highest of a degenerate set), allowing for a small change in their shape. All keep that one lattice. Each method's own would change its values. There is no dispersion term, spin–orbit coupling, temperature or zero-point expansion of the lattice.", "lab_check": "For modes of heavier atoms, r²SCAN passed a check against 45 measured lines in semiconductors, with none in an oxide. It found no mode for one. Its harmonic values of the rest were 2.0% off on average and 9% at worst, and its changes between defects in one host were 8% off, with the right sign in 269 of the 270 that were over 3%. HSE06 was about 2% off, and PBEsol and RPBE 3 to 4% too low. Over both H and heavier atoms, 45 isotope shifts were 4.6% off. Most of the measured lines were read in abstracts, reviews and tables, and no mode in a gap of the host's bands was among them.", "known_error": "In 95 defects in oxides, nitrides and other crystals with wide gaps, a cell of about twice this size changed local modes by 0.5% on average and 2.6% at most, but for one that relaxed otherwise. A 2×2×2 k-mesh changed those of about 120 defects by 0.2% on average and 3% at most. Harder PAW files at 950 eV changed 115 defects' modes by 0.5% on average and 7% at most. Moving every atom changed three defects' by at most 0.2%. A mode near a band's edge can count as local in one cell and not in another, and one can be missed if it's weakly localised, above all in a gap, or if it lies mostly on a displaced neighbour. Under 1,000 cm⁻¹ HSE06's values, which come from its forces, are now and then rough. ", "definitions": "A local mode here lies outside the perfect crystal's phonon bands (over 1% above their top, or in a gap and 2.5% clear of them), and has at least 30% of its kinetic energy on the light atoms and their neighbours. The defect's other atoms may have modes of their own, which are given apart, and only where they were calculated and lie over 2% above the bands. The point group is that of the atoms within about 3 Å of the defect, to 0.05 Å. Modes that it makes degenerate are given as one, at their mean, since the cell's shape and its k-points can split them, and can lower the point group too. Wavenumbers are harmonic unless they're called anharmonic, and are for each element's commonest isotope. Whether a mode shows in infrared absorption or Raman scattering isn't calculated. A light atom's force constants and own wavenumbers are with every other atom held, along its three principal axes, and aren't lines of a spectrum. Its quartiles are those of the wavenumbers among which its kinetic energy along that axis is shared once all atoms move. Inside the host's bands these are rough, since they rest mostly on the perfect crystal's force constants, and are no sharp lines. A small v is a vacancy.", "structure_in_r²SCAN": {"shape": "One C lies on a 3-fold site of B, with 3 N at 1.30 to 1.40 Å. One Mg lies between the sites, with 4 N at 1.88 to 2.21 Å. A 3-fold site of B is empty, 2.57 Å from the C and 1.12 Å from the Mg. Those two atoms are 2.85 Å apart.", "point_group": "C1", "atoms_Å": {"C#1": "0.000 0.000 0.000", "N#2": "-1.088 -0.711 -0.084", "N#3": "1.216 -0.655 0.115", "N#4": "-0.031 1.402 -0.031", "Mg#5": "-2.643 -0.077 -1.053"}, "largest_force_left_eV/Å": 0.008}, "electrons_in_r²SCAN": {"net_spin_μB": 0, "least_gap_within_one_spin_at_the_k_point_eV": 3.21, "energies_of_other_net_spins_above_it_unrelaxed_eV": {"2 μB": 3.59}}, "top_of_the_host's_phonon_bands_in_r²SCAN": "1541 cm⁻¹, from the force constants of a perfect cell of 168 sites. Those lack the long-range field of the longest longitudinal optical waves, which may lie higher, or in a gap. Without that field a gap among the optical bands can also close, and a mode in it then isn't listed.", "local_modes": [{"r²SCAN_wavenumber_cm⁻¹": 1595, "degeneracy": 1, "lies": "3% above the host's phonon bands, but so near them that the longest longitudinal optical waves, which the cell lacks, may reach it", "motion": "It mainly stretches N#2–C#1.", "shares_of_its_kinetic_energy": {"C#1": 0.43, "N#2": 0.27, "N#3": 0.02}, "moves_for_a_longest_of_1": {"C#1": "0.81 0.58 0.06", "N#2": "-0.55 -0.48 -0.03", "N#3": "-0.13 -0.16 0.00", "N#4": "-0.12 -0.04 -0.01"}, "changes_of_bonds_with_those_moves": {"C#1–N#2": 1.72, "C#1–N#3": -0.49, "C#1–N#4": -0.59}, "direction_of_C#1's_move": "86° from the c axis", "isotopes_in_r²SCAN": [{"change": "¹³C in place of ¹²C at C#1", "wavenumber_cm⁻¹": 1571, "shift_cm⁻¹": -24.2}, {"change": "¹⁵N in place of ¹⁴N at N#2", "wavenumber_cm⁻¹": 1581, "shift_cm⁻¹": -13.5}], "by_method_cm⁻¹": {"r²SCAN": 1595, "HSE06": 1622, "PBEsol": 1584, "RPBE": 1583}, "methods'_range_as_%_of_their_mean": 2.4}], "light_atoms_in_r²SCAN": [{"atom": "C#1", "neighbours_Å": {"N#2": 1.303, "N#3": 1.386, "N#4": 1.403}, "principal_axes": [{"axis": "-0.83 -0.56 -0.06", "force_constant_eV/Å²": 73.4, "own_wavenumber_cm⁻¹": 1290, "quartiles_cm⁻¹": [730, 1440, 1590]}, {"axis": "-0.55 0.83 -0.09", "force_constant_eV/Å²": 54.8, "own_wavenumber_cm⁻¹": 1114, "quartiles_cm⁻¹": [690, 1230, 1310]}, {"axis": "-0.10 0.04 0.99", "force_constant_eV/Å²": 21.3, "own_wavenumber_cm⁻¹": 696, "quartiles_cm⁻¹": [680, 790, 800]}]}], "bonds_by_method_Å": {"C#1–N#2": {"r²SCAN": 1.303, "HSE06": 1.3, "PBEsol": 1.307, "RPBE": 1.308}}, "host_crystal": {"primitive_cell_Å": ["2.5040 0.0000 0.0000", "-1.2520 2.1685 0.0000", "0.0000 0.0000 6.6610"], "supercell_matrices": {"96 sites": [[3, 0, 1], [-3, 0, 1], [-2, -4, -1]]}}, "run_times": ["r²SCAN relaxation, force constants and local modes, in VASP, in the small cell (96 atoms): 1,240 s on 16 vCPUs (Intel Xeon).", "HSE06 relaxation and displacements, in VASP, in the small cell (96 atoms): 1,879 s on 16 vCPUs (AMD EPYC).", "PBEsol relaxation and displacements, in VASP, in the small cell (96 atoms): 292 s on 16 vCPUs (Intel Xeon).", "RPBE relaxation and displacements, in VASP, in the small cell (96 atoms): 268 s on 16 vCPUs (Intel Xeon).", "r²SCAN single point at another spin, in VASP, in the small cell (96 atoms): 241 s on 16 vCPUs (AMD EPYC)."]}